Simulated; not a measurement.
{"formula": "La2Rh4PdSn3", "space_group": "P-4m2", "property": "plasma frequency and Fermi velocity", "method": {"name": "r²SCAN", "program": "The DFT code and BoltzTraP2 26.3.1", "known_error": "In our tests on 28 metals, its plasma frequencies missed the measured ones by 13% in the median and were mostly too high, most of all in the magnets Fe and FeSn, at 1.7 and 2.6 times the measured."}, "notes": ["BoltzTraP2 interpolated the bands from 105 irreducible k-points. The sums over the Fermi surface are at 300 K, without spin–orbit coupling. The plasma frequency is Drude's, unscreened. All electrons are taken to have one mean free path λ, which isn't calculated. Correlations that make electrons heavier are left out."], "structure": {"cell": {"a": 4.132, "c": 12.311}, "sites": [["La", "2g", 0, 0.5, 0.2797], ["Rh", "1a", 0, 0, 0], ["Rh", "1b", 0.5, 0.5, 0], ["Rh", "2g", 0, 0.5, 0.6598], ["Pd", "1c", 0.5, 0.5, 0.5], ["Sn", "1d", 0, 0, 0.5], ["Sn", "2g", 0, 0.5, 0.8734]], "relaxed_in": "r²SCAN", "starting_structure": "a calculated one from the Alexandria database"}, "values": {"plasma_frequency_eV": 2.59, "rms_fermi_velocity_1e5_m_per_s": 3.12, "resistivity_times_mean_free_path_1e-16_ohm_m2": 25.9, "lowest_plasma_frequency_eV": 1.82, "highest_plasma_frequency_eV": 2.9, "resistivity_times_mean_free_path_along_best_axis_1e-16_ohm_m2": 20.7, "resistivity_times_mean_free_path_along_worst_axis_1e-16_ohm_m2": 52.3}, "ground_state": {"method": "r²SCAN", "program": "dft", "energy_above_hull_meV_per_atom": 66, "magnetic_order": "none"}, "notes_on_the_results": {"notes": ["The plasma frequency is 2.90 eV in the ab plane and 1.82 along c, with a root mean square of 2.59. On their own k-mesh, these sums have 0.55 states per eV and atom at the Fermi level.", "The resistivity times λ is 20.7 × 10⁻¹⁶ Ω m² in the ab plane and 52.3 along c, with a harmonic mean of 25.9."]}, "run_times": {"this_property": ["r²SCAN single point with band energies (10 atoms, 200 k-points, bands at 50 k-points): 33 s on 4 vCPUs (Intel Xeon).", "r²SCAN single point with band energies, 2 runs (10 atoms, 200 k-points): 13 s (bands at 105 k-points) and 32 s (bands at 320 k-points) on 16 vCPUs (AMD EPYC).", "BoltzTraP2, band interpolation and Boltzmann transport, 2 runs (10 atoms, 8 bands): 4 s (50 irreducible k-points) and 4 s (105 irreducible k-points) on 4 vCPUs (Intel Xeon).", "Together these used 15 vCPU-minutes."]}}